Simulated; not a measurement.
{"formula": "Fe3RhAs8", "space_group": "P2/m", "property": "magnetic ground state among collinear orders", "method": {"name": "r²SCAN", "program": "dft", "known_error": "On metals of V to Ni other than oxides and halides in our tests, it told rightly whether a magnet has a net moment or is an antiferromagnet in 82 of 96, made strong magnets' net moments 14% too large on average, and gave moments to 13 of 22 that have no magnetic order. Its competing phases and elements may have used any of our builds. Put on one zero, their energies agreed within 0.13 meV per atom in nine of ten, but about one magnetic run in fifty ended in another state."}, "notes": ["The moments are spins alone, and a site's is that within a sphere whose radius is about 0.4 of its atom's shortest bond.", "A label such as Fe1 counts that element's sites, in the structure's order.", "Moments that are too large can reverse the polarisation's sign, as they do in iron.", "r²SCAN puts the magnetic metals Cr, Fe and Co too low in energy beside many of their compounds, so one that has been made can seem unstable, most of all where that element is among its competing phases.", "In our tests r²SCAN made most magnetic metals' net moments too large, a few by over half. A weak moment can be several times too large, and even a large one may not be real."], "caution": "Some of these results are doubtful; see the notes after them.", "structure": {"cell": {"a": 5.282, "b": 2.977, "c": 12.051, "beta": 90.05}, "sites": [["Fe", "1a", 0, 0, 0], ["Fe", "2n", 0.4985, 0.5, 0.7523], ["Rh", "1c", 0, 0, 0.5], ["As", "2m", 0.179, 0, 0.6895], ["As", "2m", 0.1822, 0, 0.1789], ["As", "2n", 0.32, 0.5, 0.933], ["As", "2n", 0.3355, 0.5, 0.4277]], "relaxed_in": "r²SCAN", "starting_structure": "a calculated one, made by putting other elements into a structure from the Materials Project or the Crystallography Open Database and relaxing it with the learned potential PET-OMat"}, "values": {"magnetic_order": "ferrimagnetic", "kind_of_order_is_decided_in_this_method": true, "net_moment_μB_per_formula_unit": 0.36, "magnetisation_T": 0.022, "site_moments_μB": {"Fe1": [0.91, -0.87], "Fe2": [0.97, -0.94], "Rh": 0.24, "As4": [0.03, 0.0]}, "spin_polarisation_at_fermi_level_percent": -10, "list_of_orders": [{"order": "the ground state's order (spins opposed in all of the Fe1–Fe1 pairs at 2.96 Å, none at 5.27 Å, none of the Fe2–Fe2 pairs at 5.91 Å, all at 5.95 Å and all at 6.07 Å)", "energy_meV_per_magnetic_atom": -19.7}, {"order": "spins opposed in all of the Fe1–Fe1 pairs at 2.96 Å, none at 5.27 Å, none of the Fe2–Fe2 pairs at 5.91 Å, none at 5.95 Å and all at 6.07 Å", "energy_meV_per_magnetic_atom": -18.9}, {"order": "spins opposed in all of the Fe1–Fe1 pairs at 2.96 Å, none at 5.27 Å, none of the Fe2–Fe2 pairs at 5.91 Å, all at 5.95 Å and none at 6.07 Å", "energy_meV_per_magnetic_atom": -18.5}, {"order": "parallel spins (0.6 μB on only 2/3 of the Fe)", "energy_meV_per_magnetic_atom": 0}]}, "ground_state": {"method": "r²SCAN", "program": "dft", "energy_above_hull_meV_per_atom": 18}, "notes_on_the_results": {"notes": ["By their coarse meshes of k-points, the list's energies can be several meV off.", "The polarisation is averaged over about 0.1 eV, and is negative since it favours the minority spin.", "Spins are opposed in all of the Fe1–Fe1 pairs at 2.98 Å and in all of the Fe2–Fe2 pairs at 2.98 Å.", "This is the lowest state found from 24 collinear starts. The list's distances and energies, per Fe, are from rougher runs with fewer k-points, on the structure relaxed from parallel spins. With the two compared states relaxed and with the full k-points, this state lies 28 meV per Fe below parallel spins. The list leaves out further states, from −18.2 up."]}}